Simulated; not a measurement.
{"formula": "BaSrCa2Au", "space_group": "P4/mmm", "property": "Bader charges", "method": {"name": "r²SCAN, with Bader's analysis of the density", "program": "our DFT code", "known_error": "In our tests on over 100 crystals, our DFT code's and VASP's mean charges of an element differed by 0.01 e in the median, and by about 0.3 e at most, in perchlorates, where our DFT code's match a calculation with all the electrons."}, "notes": ["A Bader charge is not an oxidation state: in a salt it's usually smaller, and in an alloy it also counts how the atoms share the space.", "Our own script averages the atoms' charges, and gives any maximum of the density on a bond between two like atoms of a non-metal or metalloid to those atoms.", "Electrons between the atoms, as in an electride, count as an atom's unless the density has a maximum there.", "The values leave out spin–orbit coupling."], "values": {"mean_charges_e": {"Ba": 0.85, "Sr": 0.1, "Ca": 0.86, "Au": -2.66}, "mean_basin_volumes_Å3": {"Ba": 39.3, "Sr": 57.0, "Ca": 31.0, "Au": 64.6}}, "structure": {"cell": {"a": 5.951, "c": 6.295}, "sites": [["Ba", "1a", 0, 0, 0], ["Sr", "1c", 0.5, 0.5, 0], ["Ca", "2e", 0, 0.5, 0.5], ["Au", "1b", 0, 0, 0.5]], "relaxed_in": "r²SCAN", "starting_structure": "a calculated one from the Alexandria database"}, "ground_state": {"method": "r²SCAN", "program": "our DFT code", "energy_above_hull_meV_per_atom": 59, "magnetic_order": "none"}, "run_times": {"this_property": ["Our DFT code, r²SCAN single point with Bader charges (5 atoms, 392 k-points): 29 s on 4 vCPUs (Intel Xeon)."]}}